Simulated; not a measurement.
{"formula": "BSb", "space_group": "F-43m", "property": "relaxed structure and ground state", "method": {"name": "r²SCAN-L", "program": "VASP 6.6.1", "in_general": "The crystal is relaxed with density functional theory in VASP, a plane-wave PAW code, using r²SCAN-L, a meta-GGA functional that takes the density's Laplacian in place of the orbitals' kinetic energy, with spin. DFT starts from a learned potential's guess (PET-MAD or PET-OMat) where that lies near the starting structure, and from the starting structure too where the guess goes far. A few collinear magnetic orders are tried wherever a moment survives, and the relaxation keeps the starting symmetry unless such an order lowers it. All this is at 0 K, for perfectly ordered crystals, without zero-point energy, spin–orbit coupling, a Hubbard U or long-range dispersion forces. VASP gives the energies, forces and stresses, and our own optimiser moves the atoms and the cell, with the stress corrected for the finite cutoff. With moments it converges badly in VASP at these settings. In our tests on 16 small magnets a tenth of its runs failed, and only four crystals had a result after four or more hours on 16 CPUs. Four elements that it doesn't take here converged in it to energies that seem too low by over 0.1 eV per atom, and a compound could do the same.", "caveats": ["In our tests this functional took one or more elements, which it isn't run on, to energies that seem too low by over 0.1 eV per atom. A compound could do the same."]}, "values": {"volume_Å3_per_atom": 18.17, "density_g_per_cm3": 6.06, "formation_energy_eV_per_atom": 0.317, "band_gap_eV": 0.87, "least_direct_gap_eV": 2.52, "magnetic_order": "none"}, "structure": {"cell": {"a": 5.258}, "sites": [["B", "4a", 0, 0, 0], ["Sb", "4c", 0.25, 0.25, 0.25]], "relaxed_in": "r²SCAN-L", "starting_structure": "a calculated one from the Materials Project", "before_relaxation": {"space_group": "F-43m", "cell": {"a": 5.282}, "sites": [["B", "4a", 0, 0, 0], ["Sb", "4c", 0.25, 0.25, 0.25]]}}, "notes_on_the_results": {"notes": ["Relaxed BSb: space group F-43m, 2 atoms in the primitive cell, 18.17 Å³ per atom, 6.06 g/cm³", "Neighbours: B has 4 Sb at 2.28 Å. Sb has 4 B at 2.28 Å [SbB₄ tetrahedron]. The shortest Sb–Sb distance is 3.72 Å.", "Formation energy: 0.317 eV per atom, from α-rhombohedral B (space group R-3m) and rhombohedral Sb (space group R-3m).", "Magnetism: no moments survive from a start with parallel spins.", "Band gap (r²SCAN-L): 0.87 eV, indirect, from Γ to X. The least direct gap is 2.52 eV, at Γ."]}, "run_times": {"this_calculation": ["The learned potential PET-MAD, first guess at the structure, which DFT may not use (2 atoms): 13 s on 4 vCPUs (AMD EPYC).", "VASP, r²SCAN-L single point, 2 runs (2 atoms): 26 s (8×8×8 k-mesh) and 53 s (5×5×5 k-mesh, spin-polarised, light settings) on 4 vCPUs (AMD EPYC).", "The learned potential PET-OMat, finite-difference Hessian to precondition DFT's relaxation (2 atoms): 10 s on 4 vCPUs (AMD EPYC).", "VASP, r²SCAN-L relaxation (2 atoms, 7×7×7 k-mesh, 3 steps): 64 s on 4 vCPUs (AMD EPYC).", "VASP, r²SCAN-L single point with band energies (2 atoms, 8×8×8 k-mesh, bands at 114 k-points): 63 s on 4 vCPUs (AMD EPYC).", "Together these used 15 vCPU-minutes."]}}